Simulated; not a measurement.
{"formula": "Y2Hf4Al3C3", "space_group": "C2/c", "property": "plasma frequency and Fermi velocity", "method": {"name": "r²SCAN", "program": "The DFT code and BoltzTraP2 26.3.1", "known_error": "In our tests on 28 metals, its plasma frequencies missed the measured ones by 13% in the median and were mostly too high, most of all in the magnets Fe and FeSn, at 1.7 and 2.6 times the measured."}, "notes": ["BoltzTraP2 interpolated the bands from 1030 irreducible k-points. The sums over the Fermi surface are at 300 K, without spin–orbit coupling. The plasma frequency is Drude's, unscreened. All electrons are taken to have one mean free path λ, which isn't calculated. Correlations that make electrons heavier are left out."], "structure": {"cell": {"a": 10.023, "b": 5.793, "c": 14.95, "beta": 103.3}, "sites": [["Y", "8f", 0.0439, 0.0823, 0.8887], ["Hf", "8f", 0.1102, 0.4083, 0.0809], ["Hf", "8f", 0.2268, 0.4197, 0.4192], ["Al", "4e", 0, 0.4285, 0.25], ["Al", "8f", 0.243, 0.1572, 0.2505], ["C", "4c", 0.25, 0.25, 0], ["C", "8f", 0.0867, 0.2602, 0.5001]], "relaxed_in": "r²SCAN", "starting_structure": "a calculated one from the Open Quantum Materials Database"}, "values": {"plasma_frequency_eV": 2.77, "rms_fermi_velocity_1e5_m_per_s": 4.04, "resistivity_times_mean_free_path_1e-16_ohm_m2": 26.6, "lowest_plasma_frequency_eV": 1.66, "highest_plasma_frequency_eV": 3.24, "resistivity_times_mean_free_path_along_best_axis_1e-16_ohm_m2": 19.7, "resistivity_times_mean_free_path_along_worst_axis_1e-16_ohm_m2": 69.5}, "ground_state": {"method": "r²SCAN", "program": "dft", "energy_above_hull_meV_per_atom": 52, "magnetic_order": "none"}, "notes_on_the_results": {"notes": ["The plasma frequency is 3.24 eV at 4° from a, 3.12 along b and 1.66 at 4° from the normal to the ab plane, with a root mean square of 2.77. On their own k-mesh, these sums have 0.32 states per eV and atom at the Fermi level.", "The resistivity times λ is 19.7 × 10⁻¹⁶ Ω m² at 3° from a, 20.9 along b and 69.5 at 3° from the normal to the ab plane, with a harmonic mean of 26.6."]}, "run_times": {"this_property": ["r²SCAN single point with band energies, 7 runs (24 atoms, 120 k-points): from 38 s (bands at 57 k-points) to 5.6 min (bands at 1,030 k-points) on 16 vCPUs (Intel Xeon), summing to 16 min.", "BoltzTraP2, band interpolation and Boltzmann transport, 4 runs (24 atoms, 8 bands): from 2 s (148 irreducible k-points) to 9 s (1,030 irreducible k-points) on 4 vCPUs (Intel Xeon), summing to 17 s.", "Together these used 4.2 vCPU-hours."]}}